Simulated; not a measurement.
{"formula": "KBaCrCl6", "space_group": "P-31c", "property": "magnetic ground state among collinear orders", "method": {"name": "r²SCAN+U+rVV10 (U = 1 eV on Cr)", "program": "dft", "known_error": "On oxides and halides with a U in our tests, it told rightly whether a magnet has a net moment or is an antiferromagnet in 158 of 184, missed measured ordered moments by 0.3 μB on average, and gave an order to 10 of 11 that really have none. Its competing phases and elements may have used any of our builds. Put on one zero, their energies agreed within 0.13 meV per atom in nine of ten, but about one magnetic run in fifty ended in another state."}, "notes": ["The moments are spins alone, and a site's is that within a sphere whose radius is about 0.4 of its atom's shortest bond.", "In our tests on five chlorides and bromides, the gap in r²SCAN with a U was up to 1.5 eV too narrow."], "caution": "Some of these results are doubtful; see the notes after them.", "structure": {"cell": {"a": 7.326, "c": 11.286}, "sites": [["K", "2b", 0, 0, 0], ["Ba", "2c", "1/3", "2/3", 0.25], ["Cr", "2d", "2/3", "1/3", 0.25], ["Cl", "12i", 0.0716, 0.4021, 0.6285]], "relaxed_in": "r²SCAN+U+rVV10 (U = 1 eV on Cr)", "starting_structure": "a calculated one from the Alexandria database"}, "values": {"magnetic_order": "ferromagnetic", "kind_of_order_is_decided_in_this_method": false, "net_moment_μB_per_formula_unit": 3.0, "magnetisation_T": 0.13, "site_moments_μB": {"Cr": 2.75}, "list_of_orders": [{"order": "parallel spins", "energy_meV_per_magnetic_atom": 0}, {"order": "spins opposed in 1/3 of the Cr–Cr pairs at 7.05 Å and 2/3 at 7.33 Å", "energy_meV_per_magnetic_atom": 0.3}, {"order": "spins opposed in half of the Cr–Cr pairs at 7.05 Å and 2/3 at 7.33 Å", "energy_meV_per_magnetic_atom": 0.4}, {"order": "spins opposed in half of the Cr–Cr pairs at 7.05 Å and none at 7.33 Å", "energy_meV_per_magnetic_atom": 0.5}, {"order": "spins opposed in all of the Cr–Cr pairs at 7.05 Å and none at 7.33 Å", "energy_meV_per_magnetic_atom": 1.0}]}, "ground_state": {"method": "r²SCAN+U+rVV10", "program": "dft", "energy_above_hull_meV_per_atom": 79}, "notes_on_the_results": {"notes": ["By their coarse meshes of k-points, the list's energies can be several meV off.", "The magnetic order is undecided, since the lowest states are too close to rank with confidence. One of them has opposed spins and no net moment, and the values are for another. The spins lie 7.1 Å or more apart and hardly couple, so they would be paramagnetic at all but the lowest temperatures.", "This is the lowest state found from 12 collinear starts. The list's distances and energies, per Cr, are from rougher runs with fewer k-points, on the structure relaxed from parallel spins. With the full k-points, and relaxed only where that promised a gain, the best other state lies 0.3 meV per Cr higher. In the rougher runs, an opposed order at +1.0 meV per Cr has a gap in r²SCAN+U+rVV10 that is 0.07 eV wider than parallel spins'. The list leaves out further states, from +0.6 up."]}}